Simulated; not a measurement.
{"film": "amorphous In–Ga oxide (In:Ga = 2:1)", "defect": "one added H", "method": "Plane-wave PAW DFT in VASP 6.6.1, with the potentials In_d, Ga_d_GW, Zn, O and H, at 450 eV, in a periodic amorphous cell of about 72 metal atoms, made self-consistent at the one k-point (¼, ¼, ¼). Each run begins with a rough one in PBEsol, which in a charged cell gives a BRMIX warning, as it starts from neutral atoms. Every run is a single point at a structure that r²SCAN relaxed in our DFT code, in a cell that a learned potential had quenched. A defect's structure is a minimum from a search about one site. It needn't be the lowest there, nor its charge the stable one. The cell has one defect for about 100 O, and a uniform background cancels any charge. Its O are matched to the perfect film's by the least movement, which also names any vacant site, and a distance from the defect is from the nearest of that site and its H. r²SCAN and LAK are meta-GGAs, and HSE06 is a screened hybrid. A quadrupole coupling, as NMR sees it, is C_Q = eQV_zz/h, where V_zz is the largest principal value in size of the electric field gradient at the nucleus, with the atoms at rest and no spin. η is that tensor's asymmetry, from 0 to 1, and near 1 the sign of C_Q means little. Q is 2.85783 for ²H, −25.58 for ¹⁷O, 772 for ¹¹⁵In, 107 for ⁷¹Ga and 122 for ⁶⁷Zn, in mb (Pyykkö, Mol. Phys. 116, 1328, 2018), the last good to 8%. The cores are frozen, so their polarisation is left out. The atoms described are any H, any hydroxyl's O, the nearest metal to any H on metal and, where electrons are trapped, the nearby metal or pair of metals whose spheres gain most s electrons in r²SCAN. Beside an H, those must also match the metals that hold the electrons in our DFT code. If that leaves no O or no metal, the most changed one is added, which is that within 4 Å whose 1s level the defect moves most, up or down. In, Ga and Zn count as bonded to O within 2.65, 2.35 and 2.5 Å, and to H within 2.45, 2.2 and 2.25, and H to O within 1.3.", "film's_making": "The film is modelled by 8 cubic, periodic and stoichiometric cells of 180 atoms, with no surface and no hydrogen of their own. A learned potential cooled each from a melt, at 10 K/ps from 1,900 to 700 K, at no pressure. r²SCAN relaxed the cells to zero pressure, though a cube keeps a shear stress of about 1 GPa, and aged them: it put a vacancy (neutral, and +2) or a proton at each O, or a hydride beside each metal atom, relaxed, undid that and relaxed again, and kept any form that was over 0.04 eV lower with no O–O or metal–metal bond. A wider search can still find lower ones. A sputtered or ALD film isn't made so, and its structure may differ.", "known_errors": "Against PySCF's r²SCAN with all electrons in 11 small molecules, the gradients at In, Ga and Zn were on average 10 to 12% too small with the usual potentials, and 2 to 4% with semicore ones, which free the next s and p shells. With either they were about 4% too small at O, and 3% too large at H. In four cells of amorphous InGaZnO₄, semicore potentials raised In's by 10%, Ga's by 9% and Zn's by 4%. No value here is corrected for that. In five defects' cells with the usual potentials, a cutoff of 600 eV or four k-points moved an element's in r²SCAN by under 1% on average. No larger cell was tried, and no second code has repeated a film.", "lab_check": "Against seven measured couplings of Zn, Ga and O in crystalline oxides and hydroxides, r²SCAN's median miss was 20%, which misses our bar of 15%, LAK's 20% and HSE06's 18%. r²SCAN's were 20 to 26% too small at three Ga, 43% at the one Zn, and up to 17% too large at three O. With semicore potentials, which we tried afterwards, its median miss was 18%. We found none at In or H, or in a film.", "series": "Quadrupole couplings: added H atoms in amorphous In–Ga oxide (In:Ga = 2:1)", "cell": {"name": "cell 6, site 137", "atoms_with_no_defect": "In48 Ga24 O108", "side_Å": 13.28, "film's_density_g/cm³": 6.44}, "charge": "−1", "hydrogen_is": "H on metal", "atoms_within_4_Å_of_the_defect_or_described_below,_by_their_numbers_in_this_cell,_xyz_in_Å": "H 180: 0.00 0.00 0.00; In 47: -1.65 0.28 -0.77; In 1: 0.99 -1.78 0.19; In 28: 1.23 1.71 0.25; O 108: -1.17 -1.99 -0.59; O 157: -0.19 1.99 -1.33; O 100: 2.44 -0.21 0.30; O 137: 0.18 1.33 2.09; O 150: 0.62 -1.69 2.21; O 83: 1.44 -2.15 -1.78; O 129: -3.04 -0.07 0.84; Ga 55: 0.71 -0.10 3.10; O 152: -0.55 -0.31 -3.13; In 32: 0.86 1.43 -3.03; O 148: 2.67 1.60 -1.68; O 124: -2.59 2.40 -0.28; In 43: -0.50 -2.47 -2.54; O 123: 0.28 3.78 0.65; O 153: -3.11 0.38 -2.30; Ga 60: 3.77 0.20 -0.99; Ga 68: -2.63 -2.89 0.16; O 162: 2.81 2.33 1.44", "about_this_form": ["This form came from a search for H on metal, which usually isn't the lowest at this charge: in r²SCAN a hydroxyl beside a metal–metal bond is often lower."], "nuclei": [{"nucleus": "²H of atom 180", "is": "an H on metal", "neighbours_(and_how_many_O_each_metal_has)": "In at 1.85 Å (5 O), In at 2.05 Å (5 O), In at 2.13 Å (6 O); nearest O at 2.39 and 2.40 Å", "C_Q_MHz": {"r²SCAN": -0.044, "LAK": -0.046, "HSE06": -0.045}, "η": {"r²SCAN": 0.89, "LAK": 0.88, "HSE06": 0.91}}, {"nucleus": "¹⁷O of atom 152", "is": "the most changed O within 4 Å", "neighbours_(and_how_many_O_each_metal_has)": "In at 2.08 Å (4 O), In at 2.23 Å (5 O), In at 2.24 Å (6 O)", "from_the_defect_Å": 3.19, "in_the_perfect_film": "In at 2.05 Å (5 O), In at 2.15 Å (5 O), In at 2.18 Å (6 O)", "moved_from_there_Å": 0.46, "in_the_perfect_film_in_r²SCAN": {"C_Q_MHz": 5.24, "η": 0.63}, "C_Q_MHz": {"r²SCAN": 5.15, "LAK": 4.85, "HSE06": 5.39}, "η": {"r²SCAN": 0.33, "LAK": 0.32, "HSE06": 0.34}}, {"nucleus": "¹¹⁵In of atom 47", "is": "the nearest metal to an H on metal", "neighbours": "O at 2.11, 2.16, 2.32, 2.33 and 2.38 Å; H at 1.85 Å; nearest metal In at 3.28 Å", "from_the_defect_Å": 1.85, "in_the_perfect_film": "O at 2.03, 2.09, 2.13, 2.16 and 2.22 Å; nearest metal Ga at 3.17 Å", "moved_from_there_Å": 0.16, "in_the_perfect_film_in_r²SCAN": {"C_Q_MHz": -205, "η": 0.81}, "C_Q_MHz": {"r²SCAN": -247, "LAK": -247, "HSE06": -258}, "η": {"r²SCAN": 0.73, "LAK": 0.73, "HSE06": 0.74}}], "other_atoms_within_4_Å": {"columns": "the atom (and its neighbours), its distance from the defect in Å, C_Q in MHz in the perfect film in r²SCAN, the same here in r²SCAN, LAK and HSE06, and η here in r²SCAN", "rows": ["In 1 (5 O and 1 H, was 6 O) 2.05 415 319 315 333 0.87", "In 28 (6 O and 1 H, was 6 O) 2.13 -368 -222 -221 -235 0.36", "O 108 (In3Ga) 2.39 2.06 -2.53 -2.42 -2.61 0.17", "O 157 (In4, was In3) 2.40 5.33 2.01 1.85 2.10 0.40", "O 100 (In3Ga) 2.47 1.96 -1.58 -1.49 -1.61 0.88", "O 137 (In2Ga) 2.49 3.58 4.14 3.76 4.37 0.81", "O 150 (InGa2) 2.85 4.95 4.83 4.36 5.09 0.46", "O 83 (In2Ga) 3.15 3.89 4.49 4.09 4.77 0.50", "O 129 (In4) 3.16 -2.81 2.59 2.38 2.77 0.67", "Ga 55 (4 O) 3.19 4.5 7.4 7.3 7.6 0.58", "In 32 (5 O) 3.45 -310 -350 -349 -367 0.37", "O 148 (In2Ga2) 3.54 2.42 3.20 3.07 3.30 0.18", "O 124 (In4) 3.54 -1.80 1.79 1.54 1.93 0.53", "In 43 (6 O) 3.58 201 273 272 285 0.69", "O 123 (In4) 3.85 1.96 2.42 2.16 2.57 0.38", "O 153 (In3) 3.89 4.43 4.99 4.72 5.22 0.51", "Ga 60 (4 O) 3.90 19.4 19.5 19.7 20.3 0.84", "Ga 68 (4 O) 3.91 22.6 24.2 24.2 24.8 0.40", "O 162 (In3) 3.93 4.71 5.26 4.82 5.56 0.66"]}, "run_times": ["r²SCAN ground state, with core levels and field gradients, in VASP, 2 runs (180 to 181 atoms): 545 to 694 s each on 16 vCPUs (AMD EPYC, Intel Xeon).", "LAK ground state, with core levels and field gradients, in VASP (181 atoms): 905 s on 16 vCPUs (AMD EPYC).", "HSE06 ground state, with core levels and field gradients, in VASP (181 atoms): 3,050 s on 16 vCPUs (AMD EPYC)."]}